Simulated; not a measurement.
{"formula": "NaBrF6", "space_group": "C2/m", "property": "refractive index and optical absorption", "method": {"name": "r²SCAN+rVV10 by independent particles, moved to HSE06's gap, without excitons, local fields, phonons or spin–orbit coupling", "program": "dft", "known_error": "In our tests on 54 crystals with direct gaps over 1.2 eV, it missed the refractive index measured below the gap by 3% on average, while Abbe numbers were about a quarter too high, and absorption near the edge was often only half the measured."}, "notes": ["Local fields would lower the index and the absorption most for light polarised perpendicular to its layers. In our tests on four layered semiconductors, that index less the one within the layers was 0.2 to 0.6 too high, so a large birefringence may be half the real one, and a small one many times too small or of the wrong sign.", "The onsets rest on HSE06's gap, which is too narrow in such halides, and leave out excitons, which lower a real edge and so take back part of that error. In our tests on five, that gap lay from 1.5 eV under the measured edge of absorption to 0.3 above it.", "Coordinates of k are in the reciprocal axes of the conventional cell.", "The remaining notes are on the crystal's structure and ground state.", "The gap of a halide in r²SCAN+rVV10 is typically 25 to 35% too narrow, by our tests."], "caution": "Some of these results are doubtful; see the notes after them.", "structure": {"cell": {"a": 5.448, "b": 8.14, "c": 5.073, "beta": 101.65}, "sites": [["Na", "2a", 0, 0, 0], ["Br", "2d", 0, 0.5, 0.5], ["F", "4i", 0.2414, 0, 0.6918], ["F", "8j", 0.1752, 0.3415, 0.7358]], "relaxed_in": "r²SCAN+rVV10", "starting_structure": "a calculated one from the Alexandria database"}, "values": {"refractive_index_at_long_wavelengths": 1.73, "electronic_permittivity": 3.01, "refractive_index_at_589_nm": 1.78, "refractive_index_at_589_nm_by_polarisation": {"at 35° from a": 1.75, "along b": 1.78, "at 47° from c": 1.81}, "birefringence_at_long_wavelengths": 0.049, "birefringence_at_589_nm": 0.054, "abbe_number": 21, "onset_of_direct_absorption_at_1_per_μm_eV": 4.98, "onset_above_band_gap_eV": 0.0, "onset_of_direct_absorption_at_10_per_μm_eV": 5.0, "direct_absorption_at_589_nm_per_μm": 0, "efficiency_of_an_ideal_solar_cell_0.5_μm_thick_by_direct_absorption_percent": 0.0}, "ground_state": {"method": "r²SCAN+rVV10", "program": "dft", "energy_above_hull_meV_per_atom": 19, "magnetic_order": "none"}, "notes_on_the_results": {"notes": ["Every transition is moved up by 0.93 eV, which makes the least direct gap 4.98 eV, as in HSE06. That is also its band gap.", "The transition across r²SCAN+rVV10's least direct gap, at a point near k = (0.63, 0, 0.24), is allowed: its Kane energy 2|p|²/m is 1.05 eV, as a mean over polarisations.", "Some polarisation reaches 1 per μm at 4.98 eV, and at 5.28 eV all of them do, a spread of 0.30 eV. The first polarisation lies along b and the last at 32° from a, 90° apart.", "Up to 12 eV, the mean ε₂, smoothed by 0.1 eV, has peaks of 8.5 at 5.7 eV, 2.3 at 7.2 eV and 8.4 at 9.0 eV.", "Spin–orbit coupling, which is left out, narrows the band gap by 0.10 eV, and may move the onsets by as much.", "The remaining notes are on the crystal's structure and ground state.", "The crystal lies 19 meV per atom above another structure of this formula, one from our own calculations in space group R-3."]}, "run_times": {"this_property": ["HSE06 single point with band energies (8 atoms, 45 k-points, bands at 8 k-points): 7 s on 16 vCPUs (AMD EPYC).", "r²SCAN+rVV10 single point with independent-particle optics (8 atoms, 150 k-points, 75-point k-mesh for the optics, 54 bands, k·p interpolation between the k-points): 19 s on 4 vCPUs (AMD EPYC).", "r²SCAN+rVV10 single point with independent-particle optics (8 atoms, 150 k-points, 1 k-point for the optics, 15 empty bands): 11 s on 4 vCPUs (AMD EPYC).", "Together these used 3.9 vCPU-minutes."]}}